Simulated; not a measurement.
{"formula": "VBe2", "space_group": "P6_3/mmc", "property": "Bader charges", "method": {"name": "r²SCAN, with Bader's analysis of the density", "program": "our DFT code", "known_error": "In our tests on over 100 crystals, our DFT code's and VASP's mean charges of an element differed by 0.01 e in the median, and by about 0.3 e at most, in perchlorates, where our DFT code's match a calculation with all the electrons."}, "notes": ["A Bader charge is not an oxidation state: in a salt it's usually smaller, and in an alloy it also counts how the atoms share the space.", "Our own script averages the atoms' charges, and gives any maximum of the density on a bond between two like atoms of a non-metal or metalloid to those atoms.", "Electrons between the atoms, as in an electride, count as an atom's unless the density has a maximum there."], "caution": "Some of these results are doubtful; see the notes after them.", "values": {"mean_charges_e": {"V": 0.52, "Be": null}, "mean_basin_volumes_Å3": {"V": 11.7, "Be": 7.6}, "electrons_outside_the_atoms_per_formula_unit": null}, "structure": {"cell": {"a": 4.347, "c": 7.099}, "sites": [["V", "4f", "1/3", "2/3", 0.0654], ["Be", "2a", 0, 0, 0], ["Be", "6h", 0.8297, 0.6594, 0.25]], "relaxed_in": "r²SCAN", "starting_structure": "a calculated one from the Materials Project"}, "ground_state": {"method": "r²SCAN", "program": "our DFT code", "energy_above_hull_meV_per_atom": 0, "magnetic_order": "antiferromagnetic", "kind_of_order_is_decided_in_this_method": false}, "notes_on_the_results": {"notes": ["The density has maxima away from the nuclei, whose 0.60 electrons per formula unit belong to no atom.", "Some are so faint that a small change of the density could remove them. Be has +0.04 e with them and about −0.26 without, so its charge is not settled.", "The basins leave out 7% of the cell, where the density is under 0.001 electrons per bohr³ or belongs to no atom.", "The remaining notes are on the crystal's structure and ground state.", "The magnetic order is undecided, since the lowest states are too close to rank with confidence. DFT often gives a metal weak moments that the real one lacks, so this one's may not be real."]}, "run_times": {"this_property": ["Our DFT code, r²SCAN single point with Bader charges (12 atoms, 1,008 k-points, spin-polarised): 27 s on 16 vCPUs (AMD EPYC)."]}}